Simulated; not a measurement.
{"formula": "RbFeBr3", "space_group": "P-1", "property": "band gap", "method": {"name": "HSE06, without phonons or spin–orbit coupling", "program": "dft", "known_error": "In our tests on 44 magnetic insulators of 3d metals, HSE06 missed the measured gap, mostly an edge of absorption, by 0.7 eV on average, and was usually too wide."}, "notes": ["Whether the gap is direct is judged in the zone of the magnetic cell, which is twice as large as the crystal's primitive cell and folds its bands.", "Excitations within a partly filled d shell can absorb light far below this gap.", "The remaining notes are on the crystal's structure and ground state.", "r²SCAN+U+rVV10 can choose the wrong magnetic order, or give one to a crystal that really has none."], "caution": "The crystal's structure or ground state is in some doubt; see the notes after the results.", "structure": {"cell": {"a": 7.12, "b": 8.057, "c": 6.948, "alpha": 62.89, "beta": 65.17, "gamma": 82.94}, "sites": [["Rb", "2i", 0.1532, 0.3455, 0.2368], ["Fe", "2i", 0.4242, 0.0841, 0.7425], ["Br", "2i", 0.2388, 0.9221, 0.2194], ["Br", "2i", 0.3585, 0.7848, 0.741], ["Br", "2i", 0.2239, 0.3563, 0.6962]], "relaxed_in": "r²SCAN+U+rVV10 (U = 2.5 eV on Fe)", "starting_structure": "a calculated one from the Open Quantum Materials Database"}, "values": {"band_gap_eV": 3.9, "gap_type": "direct", "least_direct_gap_eV": 3.9, "sizes_of_the_largest_moments_within_atomic_spheres_μB": {"Fe": 3.56}}, "measured": ["Measured on RbFeBr3 (P63cm): ordered moment 2.7 μB (powder, for Fe, 1.7 K, collinear model, one-third of Fe moments zero, neutron diffraction).", "Measured on RbFeBr3 (P63cm): ordered moment 1.6 μB (powder, for Fe, 4.5 K, triangular model, equal moments on all Fe, neutron diffraction).", "Measured on RbFeBr3 (P63cm): ordered moment 2.2 μB (powder, for Fe, 1.7 K, triangular model, all Fe moments equal; collinear model fits equally well, neutron diffraction)."], "ground_state": {"method": "r²SCAN+U+rVV10", "program": "dft", "energy_above_hull_meV_per_atom": 40, "band_gap_eV": 3.19, "magnetic_order": "antiferromagnetic"}, "notes_on_the_results": {"notes": ["The remaining notes are on the crystal's structure and ground state.", "The crystal's relaxation moved far from the starting structure.", "The crystal lies 40 meV per atom above another structure of this formula, one built by analogy with a form of RbMnBr₃, in space group P6_3/mmc."]}, "run_times": {"this_property": ["HSE06 single point with band energies (20 atoms, 12 k-points, bands at 8 k-points, spin-polarised): 58 s on 32 vCPUs (Intel Xeon)."]}}